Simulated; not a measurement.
{"film": "amorphous In–Ga–Zn oxide (In:Ga:Zn = 1:1:2)", "defect": "one added H", "method": "Plane-wave PAW DFT in VASP 6.6.1, with the potentials In_d, Ga_d_GW, Zn, O and H, at 450 eV, in a periodic amorphous cell of about 72 metal atoms, made self-consistent at the one k-point (¼, ¼, ¼). Each run begins with a rough one in PBEsol, which in a charged cell gives a BRMIX warning, as it starts from neutral atoms. Every run is a single point at a structure that r²SCAN relaxed in our DFT code, in a cell that a learned potential had quenched. A defect's structure is a minimum from a search about one site. It needn't be the lowest there, nor its charge the stable one. The cell has one defect for about 100 O, and a uniform background cancels any charge. Its O are matched to the perfect film's by the least movement, which also names any vacant site, and a distance from the defect is from the nearest of that site and its H. r²SCAN and LAK are meta-GGAs, and HSE06 is a screened hybrid. A quadrupole coupling, as NMR sees it, is C_Q = eQV_zz/h, where V_zz is the largest principal value in size of the electric field gradient at the nucleus, with the atoms at rest and no spin. η is that tensor's asymmetry, from 0 to 1, and near 1 the sign of C_Q means little. Q is 2.85783 for ²H, −25.58 for ¹⁷O, 772 for ¹¹⁵In, 107 for ⁷¹Ga and 122 for ⁶⁷Zn, in mb (Pyykkö, Mol. Phys. 116, 1328, 2018), the last good to 8%. The cores are frozen, so their polarisation is left out. The atoms described are any H, any hydroxyl's O, the nearest metal to any H on metal and, where electrons are trapped, the nearby metal or pair of metals whose spheres gain most s electrons in r²SCAN. Beside an H, those must also match the metals that hold the electrons in our DFT code. If that leaves no O or no metal, the most changed one is added, which is that within 4 Å whose 1s level the defect moves most, up or down. In, Ga and Zn count as bonded to O within 2.65, 2.35 and 2.5 Å, and to H within 2.45, 2.2 and 2.25, and H to O within 1.3.", "film's_making": "The film is modelled by 8 cubic, periodic and stoichiometric cells of 162 atoms, with no surface and no hydrogen of their own. A learned potential cooled each from a melt, at 30 K/ps from 1,900 to 700 K, at no pressure. Most compositions were cooled more slowly, but those like this one then tend to crystallise. r²SCAN relaxed the cells to zero pressure, though a cube keeps a shear stress of about 1 GPa, and aged them: it put a vacancy (neutral, and +2) or a proton at each O, or a hydride beside each metal atom, relaxed, undid that and relaxed again, and kept any form that was over 0.04 eV lower with no O–O or metal–metal bond. A wider search can still find lower ones. A sputtered or ALD film isn't made so, and its structure may differ.", "known_errors": "Against PySCF's r²SCAN with all electrons in 11 small molecules, the gradients at In, Ga and Zn were on average 10 to 12% too small with the usual potentials, and 2 to 4% with semicore ones, which free the next s and p shells. With either they were about 4% too small at O, and 3% too large at H. In four cells of amorphous InGaZnO₄, semicore potentials raised In's by 10%, Ga's by 9% and Zn's by 4%. No value here is corrected for that. In five defects' cells with the usual potentials, a cutoff of 600 eV or four k-points moved an element's in r²SCAN by under 1% on average. No larger cell was tried, and no second code has repeated a film.", "lab_check": "Against seven measured couplings of Zn, Ga and O in crystalline oxides and hydroxides, r²SCAN's median miss was 20%, which misses our bar of 15%, LAK's 20% and HSE06's 18%. r²SCAN's were 20 to 26% too small at three Ga, 43% at the one Zn, and up to 17% too large at three O. With semicore potentials, which we tried afterwards, its median miss was 18%. We found none at In or H, or in a film.", "series": "Quadrupole couplings: added H atoms in amorphous In–Ga–Zn oxide (In:Ga:Zn = 1:1:2)", "cell": {"name": "cell 7, site 139", "atoms_with_no_defect": "In18 Ga18 Zn36 O90", "side_Å": 12.91, "film's_density_g/cm³": 5.67}, "charge": "−1", "hydrogen_is": "H on metal", "atoms_within_4_Å_of_the_defect_or_described_below,_by_their_numbers_in_this_cell,_xyz_in_Å": "H 162: 0.00 0.00 0.00; Zn 65: 1.45 0.64 -0.39; In 10: -1.40 -0.63 -1.07; O 114: -0.05 -2.40 -0.62; O 129: -0.97 2.23 -0.52; Ga 20: -0.30 -2.24 1.18; O 95: 0.79 -1.17 2.21; O 115: -2.02 -1.58 1.01; O 117: 1.64 0.99 -2.21; Ga 26: 0.08 2.86 0.88; O 78: 1.82 2.40 0.54; O 139: 2.98 -0.02 0.69; O 146: -0.34 1.97 2.41; O 123: -1.13 0.35 -2.93; Ga 34: 2.56 -1.46 1.73; O 81: -3.26 0.36 -1.08; In 0: -0.82 2.55 -2.58; In 8: 0.08 0.16 3.74; Zn 63: 0.73 0.22 -3.68; Zn 49: -3.09 -0.51 2.20; Zn 69: 2.87 1.50 2.07; In 1: -3.15 2.28 -0.30; O 116: -2.71 -2.22 -1.86", "about_this_form": ["This form came from a search for H on metal, which usually isn't the lowest at this charge: in r²SCAN a hydroxyl beside a metal–metal bond is often lower.", "The film doesn't go back once this defect is undone, so its changes include a lasting rearrangement."], "nuclei": [{"nucleus": "²H of atom 162", "is": "an H on metal", "neighbours_(and_how_many_O_each_metal_has)": "Zn at 1.63 Å (3 O), In at 1.87 Å (5 O); nearest O at 2.48 and 2.49 Å", "C_Q_MHz": {"r²SCAN": 0.071, "LAK": 0.073, "HSE06": 0.074}, "η": {"r²SCAN": 0.25, "LAK": 0.25, "HSE06": 0.25}}, {"nucleus": "¹⁷O of atom 129", "is": "the most changed O within 4 Å", "neighbours_(and_how_many_O_each_metal_has)": "Ga at 1.86 Å (4 O), In at 2.09 Å (5 O), In at 2.19 Å (6 O)", "from_the_defect_Å": 2.49, "in_the_perfect_film": "Ga at 1.89 Å (4 O), In at 2.18 Å (6 O), In at 2.28 Å (6 O), In at 2.39 Å (6 O)", "moved_from_there_Å": 0.39, "in_the_perfect_film_in_r²SCAN": {"C_Q_MHz": 2.12, "η": 0.43}, "C_Q_MHz": {"r²SCAN": 5.03, "LAK": 4.79, "HSE06": 5.21}, "η": {"r²SCAN": 0.36, "LAK": 0.36, "HSE06": 0.37}}, {"nucleus": "⁶⁷Zn of atom 65", "is": "the nearest metal to an H on metal", "neighbours": "O at 1.86, 1.98 and 2.02 Å; H at 1.63 Å; nearest metal Ga at 2.90 Å", "from_the_defect_Å": 1.63, "in_the_perfect_film": "O at 1.90, 1.96, 1.97 and 2.07 Å; nearest metal Ga at 2.97 Å", "moved_from_there_Å": 0.2, "in_the_perfect_film_in_r²SCAN": {"C_Q_MHz": 30.9, "η": 0.3}, "C_Q_MHz": {"r²SCAN": 18.0, "LAK": 18.6, "HSE06": 18.9}, "η": {"r²SCAN": 0.9, "LAK": 0.83, "HSE06": 0.89}}], "other_atoms_within_4_Å": {"columns": "the atom (and its neighbours), its distance from the defect in Å, C_Q in MHz in the perfect film in r²SCAN, the same here in r²SCAN, LAK and HSE06, and η here in r²SCAN", "rows": ["In 10 (5 O and 1 H, was 6 O) 1.87 -279 -192 -190 -202 0.67", "O 114 (InGa2, was InGaZn) 2.48 3.98 5.26 4.90 5.48 0.52", "Ga 20 (4 O) 2.55 20.7 -13.3 -13.3 -13.7 0.40", "O 95 (InGa2) 2.63 5.92 6.12 5.78 6.33 0.12", "O 115 (InGaZn2) 2.76 -2.14 -2.32 -2.20 -2.43 0.87", "O 117 (Zn3, was InZn3) 2.92 1.77 2.65 2.26 2.88 0.55", "Ga 26 (4 O) 3.00 13.7 13.9 13.9 14.6 0.70", "O 78 (GaZn3) 3.06 -2.51 -2.31 -2.11 -2.49 0.20", "O 139 (GaZn3) 3.06 -1.89 -1.36 -1.26 -1.46 0.79", "O 146 (InGaZn) 3.13 4.85 5.07 4.64 5.30 0.82", "O 123 (In2Zn2) 3.16 -1.83 -2.73 -2.66 -2.76 0.49", "Ga 34 (4 O) 3.42 -9.9 10.4 10.3 10.7 0.97", "O 81 (In3) 3.46 4.92 5.20 4.81 5.49 0.39", "In 0 (5 O, was 6 O) 3.72 234 -236 -234 -252 0.88", "In 8 (6 O) 3.74 -131 135 135 141 0.48", "Zn 63 (4 O) 3.76 -29.3 -26.9 -27.1 -28.4 0.73", "Zn 49 (4 O) 3.83 7.0 -9.2 -9.4 -9.5 0.76", "Zn 69 (4 O) 3.85 21.6 21.3 21.7 21.9 0.84", "In 1 (6 O) 3.91 170 130 128 136 0.50", "O 116 (In2Zn2) 3.96 -1.94 -2.29 -2.20 -2.26 0.53"]}, "run_times": ["r²SCAN ground state, with core levels and field gradients, in VASP, 2 runs (162 to 163 atoms): 630 to 710 s each on 16 vCPUs (AMD EPYC).", "LAK ground state, with core levels and field gradients, in VASP (163 atoms): 550 s on 16 vCPUs (AMD EPYC).", "HSE06 ground state, with core levels and field gradients, in VASP (163 atoms): 2,439 s on 16 vCPUs (AMD EPYC)."]}